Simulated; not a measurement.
{"formula": "Sc6ZnP2Se3", "space_group": "C2/m", "property": "orbital make-up of the electronic states", "method": {"name": "r²SCAN, with Löwdin's projections of the states", "program": "our DFT code", "known_error": "In our tests on 61 crystals, our DFT code and VASP agreed within 0.05 eV on a centre and 1 point on a share nine times in ten, but another choice of orbitals often changes a share by 10 to 60% of itself, and typically moves a centre by 0.1 eV, or by 0.3 for an early metal's d and 0.7 for a metal's p."}, "notes": ["Our DFT code projects the states on free atoms' orbitals, made orthogonal by Löwdin's method, and our own script averages over energy, so counts and shares are approximate.", "A shell's centre is the mean energy of the middle 80% of its filled states, over all its element's atoms, and its marks are the means around their 10% and 90% points. Its count includes its share of the bonds, so a formally empty shell has one too.", "In our tests against measurement (in arXiv:1505.05245 and arXiv:2007.11150), r²SCAN put the d states of Zn and Cd 1.6 to 3.2 eV too high.", "Energies are from the Fermi level, and states are counted down to −17 eV. A shell may have gaps between its marks, so its centre is a mean and needn't be a level. Weight in a distant band can pull a mark far out, and the centre too.", "Densities of states are of both spins, and are converged to about 5%, except beside narrow peaks and in dips. Those at the Fermi level are averaged over about 0.1 eV, so beside a steep edge they take in its tail.", "The rest of the states lies in shells that aren't named, such as most elements' outer s, or in no orbital, as between the atoms. Most metals' empty p shells aren't projected on, so their neighbours' counts and shares take in part of that weight.", "The d shell of Sc is wide enough to take in part of the neighbours' states, so its weight in the filled states and at the Fermi level can be too high.", "These states are calculated without spin–orbit coupling, which would split Se 4p."], "structure": {"cell": {"a": 16.785, "b": 3.775, "c": 7.763, "beta": 104.34}, "sites": [["Sc", "4i", 0.1648, 0, 0.0948], ["Sc", "4i", 0.1731, 0, 0.5702], ["Sc", "4i", 0.4967, 0, 0.7487], ["Zn", "2a", 0, 0, 0], ["P", "4i", 0.3337, 0, 0.6665], ["Se", "2c", 0, 0, 0.5], ["Se", "4i", 0.3321, 0, 0.1693]], "relaxed_in": "r²SCAN", "starting_structure": "a calculated one from the Alexandria database"}, "values": {"filled_shells": {"Sc 3d": {"electrons_per_atom": 1.9, "centre_eV": -2.68, "lower_mark_eV": -7.4, "upper_mark_eV": -0.3}, "Zn 3d": {"electrons_per_atom": 9.9, "centre_eV": -7.28, "lower_mark_eV": -7.3, "upper_mark_eV": -7.2}, "P 3p": {"electrons_per_atom": 4.1, "centre_eV": -3.37, "lower_mark_eV": -5.1, "upper_mark_eV": -2.5}, "Se 4p": {"electrons_per_atom": 4.8, "centre_eV": -4.59, "lower_mark_eV": -5.9, "upper_mark_eV": -3.2}}, "states_at_the_fermi_level_per_eV_per_atom": 0.35, "mean_states_per_eV_per_atom_in_ranges_from_the_fermi_level": {"−1.5 to 0 eV": 0.33, "−0.3 to 0 eV": 0.45, "0 to 0.3 eV": 0.34, "0 to 1.5 eV": 0.58}, "shares_at_the_fermi_level_percent": {"Sc 3d": 76, "Se 4p": 5, "P 3p": 3, "the rest": 16}, "states_at_the_fermi_level_per_eV_per_atom_of_its_element": {"Sc 3d": 0.53, "Zn 3d": 0.009, "P 3p": 0.055, "Se 4p": 0.073}}, "ground_state": {"method": "r²SCAN", "program": "our DFT code", "energy_above_hull_meV_per_atom": 68, "magnetic_order": "none"}, "notes_on_the_results": {"notes": ["Within 1.5 eV of the Fermi level the density of states, per eV and atom and averaged over about 0.1 eV, is highest (1.12) at the upper end of that range. Unaveraged, it is under 0.002, as in a gap or a very light band, from about −1.62 to −1.37 eV."]}, "run_times": {"this_property": ["Our DFT code, r²SCAN single point with density of states (12 atoms, 500 k-points, 2,916-point k-mesh for the density of states): 88 s on 16 vCPUs (AMD EPYC)."]}}